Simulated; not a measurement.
{"formula": "LaVO4", "space_group": "P2_1/c", "property": "relaxed structure and ground state", "method": {"name": "optB86b-vdW", "program": "VASP 6.6.1", "in_general": "The crystal is relaxed with density functional theory in VASP, a plane-wave PAW code, using optB86b-vdW, a nonlocal van der Waals functional, with spin. DFT starts from a learned potential's guess (PET-MAD or PET-OMat) where that lies near the starting structure, and from the starting structure too where the guess goes far. A few collinear magnetic orders are tried wherever a moment survives, and the relaxation keeps the starting symmetry unless such an order lowers it. All this is at 0 K, for perfectly ordered crystals, without zero-point energy, spin–orbit coupling or a Hubbard U. VASP gives the energies, forces and stresses, and our own optimiser moves the atoms and the cell, with the stress corrected for the finite cutoff."}, "values": {"volume_Å3_per_atom": 13.84, "density_g_per_cm3": 5.08, "formation_energy_eV_per_atom": -3.195, "band_gap_eV": 3.49, "least_direct_gap_eV": 3.58, "magnetic_order": "none"}, "structure": {"cell": {"a": 6.712, "b": 7.278, "c": 8.384, "beta": 125.79}, "sites": [["La", "4e", 0.1733, 0.1567, 0.2769], ["V", "4e", 0.3153, 0.6654, 0.1993], ["O", "4e", 0.1119, 0.6543, 0.6137], ["O", "4e", 0.1821, 0.0019, 0.7554], ["O", "4e", 0.343, 0.6061, 0.0167], ["O", "4e", 0.387, 0.2211, 0.1169]], "relaxed_in": "optB86b-vdW", "starting_structure": "a measured one from the Crystallography Open Database", "before_relaxation": {"space_group": "P2_1/c", "cell": {"a": 6.725, "b": 7.283, "c": 8.399, "beta": 125.8}, "sites": [["La", "4e", 0.1726, 0.1572, 0.2762], ["V", "4e", 0.3143, 0.6648, 0.1992], ["O", "4e", 0.1102, 0.6564, 0.6143], ["O", "4e", 0.1829, 0.0021, 0.7554], ["O", "4e", 0.3413, 0.605, 0.0171], ["O", "4e", 0.3902, 0.2205, 0.1179]]}}, "measured": ["Measured at an unlisted temperature: a = 6.725 Å, b = 7.283 Å, c = 8.399 Å and β = 125.80° (Journal of Applied Crystallography, 2010; COD 2300278). The relaxed volume is 0.4% smaller. In the measured cell, the relaxed fractional coordinates put every atom within 0.03 Å of its measured place."], "notes_on_the_results": {"notes": ["Relaxed LaVO₄: space group P2_1/c, 24 atoms in the primitive cell, 13.84 Å³ per atom, 5.08 g/cm³", "Neighbours: La has 9 O at 2.49 to 2.91 Å [1 more O at 3.33 Å]. V has 4 O at 1.70 to 1.73 Å [VO₄ tetrahedron, angles 101 to 116°]. O1 has 1 V at 1.72 Å and 3 La (1 at 2.55, 1 at 2.66 and 1 at 2.91 Å). O2 has 1 V at 1.73 Å and 2 La at 2.49 and 2.52 Å. O3 has 1 V at 1.70 Å and 2 La at 2.51 and 2.66 Å. O4 has 1 V at 1.71 Å and 2 La at 2.49 and 2.51 Å. The shortest La–V distance is 3.32 Å.", "Formation energy: −3.195 eV per atom, from double hcp La (space group P6_3/mmc), bcc V (space group Im-3m) and O₂ molecules.", "Magnetism: no moments survive from a start with parallel spins.", "Band gap (optB86b-vdW): 3.49 eV, indirect, from the zone-boundary point k = (0.5, 0, 0) to a point near k = (0.48, 0.38, 0.02). The least direct gap is 3.58 eV, at a point near k = (0.33, 0.11, 0.2). Here k is in the reciprocal axes of the conventional cell."]}, "run_times": {"this_calculation": ["The learned potential PET-OMat, first guess at the structure, which DFT may not use (24 atoms): 13 s on 4 vCPUs (AMD EPYC).", "VASP, optB86b-vdW single point, 2 runs (24 atoms): 2.6 min (16 k-points, spin-polarised, light settings) and 3.8 min (60 k-points) on 32 vCPUs (Intel Xeon).", "The learned potential PET-OMat, finite-difference Hessian to precondition DFT's relaxation (24 atoms): 11 s on 4 vCPUs (Intel Xeon).", "VASP, optB86b-vdW relaxation (24 atoms, 16 k-points, 4 steps): 5.8 min on 32 vCPUs (Intel Xeon).", "VASP, optB86b-vdW single point with band energies (24 atoms, 36 k-points, bands at 150 k-points): 15 min on 32 vCPUs (AMD EPYC).", "Together these used 14 vCPU-hours."]}}